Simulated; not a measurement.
{"formula": "DyOF", "space_group": "R-3m", "property": "point defect", "of": {"defect": "O vacancy"}, "method": {"name": "DD-RSH-CAM supercell at one k-point, with the atoms held where r²SCAN left them after a search in PBEsol, and corrected for its size", "program": "VASP 6.6.1, with our DFT code for the band gap and the permittivities, and pydefect 0.10.1 for the correction", "known_error": "Seven anion vacancies' levels were 0.2 eV from measured ones on average."}, "notes": ["Charges from +2 to −4 were calculated, in a supercell of 66 atoms whose images lie 10.0 Å apart. There, at one mean-value k-point, away from Γ, VASP relaxed 15 defect structures with PBEsol, and then, with r²SCAN, the best at each charge that the defect held. A relaxation stops, often at its first step in the second functional, once it is predicted to gain under 4 meV more in the first or 8 meV in the second, and that gain is counted. One that runs out of steps may have up to 50 meV left. The size correction (after Kumagai and Oba) uses a static permittivity of 11.8 to 12.5 by axis.", "VASP then ran DD-RSH-CAM on seven of the defect's structures and on the perfect cell, with the atoms held. Those are the states that were stable in r²SCAN or might become so, and the hybrid hasn't tested any other charge. The valence-band top is the perfect cell's highest level, moved by r²SCAN's step from its k-point to the true top, and the gap of 8.5 eV is DD-RSH-CAM's by our DFT code. The 4f electrons of Dy are held in the core, so any band edge, level or trapping that they would bring is left out. DD-RSH-CAM's share of exact exchange falls from 100% at short range to 31% at long range, which is the inverse of the crystal's electronic permittivity, and is half way between at 0.3 Å.", "The remaining notes are on the crystal's structure and ground state.", "Dy is calculated as trivalent, with its 4f electrons held in the core, so their moment and levels are left out. Its PAW file is pslibrary's, regenerated with an added f projector that was set by agreement with VASP.", "The gap in r²SCAN is usually too narrow, but the 4f levels that are left out, above all Pr's and Tb's, can really lie inside a wide gap, and make the real one narrower still."], "caution": "Some of these results are doubtful; see the notes after them.", "structure": {"cell": {"a": 3.789, "c": 18.845}, "sites": [["Dy", "6c", 0, 0, 0.2417], ["O", "6c", 0, 0, 0.1213], ["F", "6c", 0, 0, 0.3696]], "relaxed_in": "r²SCAN", "starting_structure": "a calculated one from the Materials Project"}, "values": {"host_band_gap_eV": 8.49, "stable_charges": [2, 1, 0, -1, -2], "further_charges_may_be_stable": true, "transition_levels": [{"charges": "+2/+1", "above_valence_band_eV": 5.67, "below_conduction_band_eV": 2.82}, {"charges": "+1/0", "above_valence_band_eV": 5.98, "below_conduction_band_eV": 2.51}, {"charges": "0/-1", "above_valence_band_eV": 7.23, "below_conduction_band_eV": 1.26}, {"charges": "-1/-2", "above_valence_band_eV": 7.41, "below_conduction_band_eV": 1.08}]}, "ground_state": {"method": "r²SCAN", "program": "our DFT code", "energy_above_hull_meV_per_atom": 0, "magnetic_order_without_4f_moments": "none"}, "notes_on_the_results": {"notes": ["The study in r²SCAN has these doubts. A charge more negative than −2 would be unusual for this defect, and isn't counted. With the Fermi level at the valence-band top, F on O's site and a distant vacancy of F together cost 0.9 eV less, so there this vacancy may turn into such a pair. Whether a charge more negative than −2 is stable isn't known, since that turns on an energy that this method can't give. The hybrid ran only on its structures, so a level beside a charge of −3 isn't settled here either.", "As the Fermi level rises through the gap, the defect's charge seems to go from +2 to +1, then 0, then −1, then −2, then −3, then −4. (+2/+1) lies 5.67 eV above the valence-band top and 2.82 eV below the conduction-band bottom. (+1/0) lies 5.98 eV above the valence-band top and 2.51 eV below the conduction-band bottom. (0/−1) lies 7.23 eV above the valence-band top and 1.26 eV below the conduction-band bottom. (−1/−2) lies 7.41 eV above the valence-band top and 1.08 eV below the conduction-band bottom. (−2/−3) isn't settled, and came out 7.71 eV above the valence-band top and 0.78 eV below the conduction-band bottom. (−3/−4) isn't settled, and came out 7.98 eV above the valence-band top and 0.52 eV below the conduction-band bottom.", "Counting from the valence-band top, the study from r²SCAN's energies, in HSE06's gap of 6.7 eV, has (+2/+1) at 4.22 eV; (+1/0) at 4.72 eV; (0/−1) at 5.92 eV; (−1/−2) at 6.16 eV; (−2/−3) at 6.38 eV. That puts (+2/+1) 2.44 eV, (+1/0) 1.95 eV, (0/−1) 0.74 eV, (−1/−2) 0.51 eV and (−2/−3) 0.28 eV below HSE06's conduction-band bottom. Not all of that study's levels are settled.", "At a charge of +2, its 4 nearest Dy (at first 2.26 Å away) move about 0.25 Å outwards, and its 3 nearest F (at first 2.71 Å away) move about 0.45 Å inwards. At a charge of +1, with one unpaired electron and 79% of the atoms' spin on four Dy, its 4 nearest Dy (at first 2.26 Å away) move about 0.1 Å outwards, and its 3 nearest F (at first 2.71 Å away) move about 0.15 Å inwards. At a charge of 0, its 4 nearest Dy (at first 2.26 Å away) move by under 0.05 Å on average, and its 3 nearest F (at first 2.71 Å away) move about 0.05 Å inwards. At a charge of −1, with one unpaired electron and 54% of the atoms' spin on three Dy, its 4 nearest Dy (at first 2.26 Å away) move about 0.05 Å inwards, and its 3 nearest F (at first 2.71 Å away) move by under 0.05 Å on average. At a charge of −2, its 4 nearest Dy (at first 2.26 Å away) move about 0.05 Å inwards, and its 3 nearest F (at first 2.71 Å away) move by under 0.05 Å on average.", "At a charge of −3 or −4 the defect has more electrons than its kind usually holds. The extra electrons may be trapped on the host's atoms beside it, and no run shows whether they would be lower if trapped far away.", "The charge −1 is stable by only 0.09 eV, which is within this method's error, so it may not be stable at all. In the study in r²SCAN, the last electron at a charge of −1 and −2 is bound hardly more deeply, if at all, than one that traps itself in the perfect crystal, which gains perhaps 0.67 eV with its self-interaction avoided. So it may belong or pass to the host, and those charges may not be stable. In our tests on nine oxides of Zn, Cd or main-group metals, DD-RSH-CAM's gap was always wider than the measured one, by 0.7 eV on average. So this gap may be too wide, and levels may lie nearer one edge or both than is given."]}, "run_times": {"this_property": ["Our DFT code, r²SCAN DFPT permittivity and Born charges with their ground state (6 atoms, 108 k-points): 25 s on 4 vCPUs (AMD EPYC).", "Our DFT code, RPA@r²SCAN dielectric matrix at one q-point with its ground state (6 atoms, 4 k-points, 701 empty bands, 150 eV screening cutoff): 6 s on 4 vCPUs (AMD EPYC).", "Our DFT code, DD-RSH-CAM single point (6 atoms, 64 k-points): 9 s on 16 vCPUs (AMD EPYC).", "Our DFT code, DD-RSH-CAM's screened stand-in single point with band energies (6 atoms, 64 k-points, bands at 2 k-points): 16 s on 16 vCPUs (AMD EPYC).", "Our DFT code, r²SCAN single point (6 atoms, 108 k-points): 5 s on 4 vCPUs (Intel Xeon).", "Our DFT code, HSE06 single point with band energies (6 atoms, 64 k-points, bands at 2 k-points): 18 s on 16 vCPUs (AMD EPYC).", "Our DFT code, r²SCAN single point with band energies (6 atoms, 256 k-points, bands at 4 k-points): 9 s on 4 vCPUs (AMD EPYC).", "Our DFT code, r²SCAN DFPT Γ-point phonons, permittivity and Born charges with their ground state (6 atoms, 108 k-points): 36 s on 4 vCPUs (AMD EPYC 9R45).", "pydefect, finite-size charge corrections, 25 runs: 2 to 3 s each on 4 vCPUs (AMD EPYC), summing to 55 s.", "Its runs, timed or not, include those on the perfect crystal, and the semilocal search for the defect's structures."]}}